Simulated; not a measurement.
{"formula": "Zn2Ni3O8", "space_group": "P6_3mc", "property": "band gap under pressure", "method": {"name": "r²SCAN+U (U = 2.4 eV on Ni), from cells of slightly less and more volume with the shape and atoms relaxed, at 0 K", "program": "dft", "known_error": "In our tests of r²SCAN on nine mostly stiff crystals without moments, the gap's dE/d ln V was on average 1.0 eV from the measured one and its dE/dP 7 meV per GPa, though a soft crystal's error per GPa can be many times that."}, "notes": ["The remaining notes are on the crystal's structure and ground state.", "In a compound of low-spin Fe, Co or Ni without moments, the gap in r²SCAN+U can be too wide as well as too narrow."], "caution": "Some of these results are doubtful; see the notes after them.", "values": {"gap_slope_with_pressure_meV_per_GPa": -2.5, "gap_slope_with_log_volume_eV": 0.43, "least_direct_gap_slope_with_log_volume_eV": -0.22, "hydrostatic_bulk_modulus_GPa": 172}, "structure": {"cell": {"a": 5.658, "c": 9.08}, "sites": [["Zn", "2b", "1/3", "2/3", 0], ["Zn", "2b", "1/3", "2/3", 0.384], ["Ni", "6c", 0.1647, 0.8353, 0.6728], ["O", "2a", 0, 0, 0.0706], ["O", "2b", "1/3", "2/3", 0.7782], ["O", "6c", 0.1554, 0.8446, 0.2786], ["O", "6c", 0.4813, 0.5187, 0.5554]], "relaxed_in": "r²SCAN+U (U = 2.4 eV on Ni)", "starting_structure": "a calculated one from the Alexandria database"}, "ground_state": {"method": "r²SCAN+U", "program": "dft", "energy_above_hull_meV_per_atom": 104, "band_gap_eV": 0.61, "magnetic_order": "none"}, "notes_on_the_results": {"notes": ["With 2% less and more volume (steps of 0.02 in ln V), and the shape and atoms relaxed, the pressure changes by +3.59 and −3.28 GPa, which is a bulk modulus of 172 GPa. Each 1% of volume changes a by 0.21% and c by 0.58%.", "The r²SCAN+U gap changes by −9 meV when squeezed and by +8 meV when stretched, so dE/d ln V is 0.43 eV and dE/dP is −2.5 meV per GPa.", "The least direct gap changes by +4 meV when squeezed and by −5 meV when stretched, so its dE/d ln V is −0.22 eV and its dE/dP is 1.3 meV per GPa.", "A slope of under 1 eV in the volume is within the method's error, so even its sign is unsure.", "The remaining notes are on the crystal's structure and ground state.", "Another structure of this formula, one from the Materials Project in space group C2/m, lies 22 meV per atom below the crystal."]}, "run_times": {"this_property": ["r²SCAN+U relaxation in a fixed cell, 5 runs (26 atoms, 196 k-points): from 14 s (2 steps) to 29 s (5 steps) on 16 vCPUs (AMD EPYC), summing to 1.9 min.", "r²SCAN+U single point with band energies, 3 runs (26 atoms, 196 k-points, bands at 31 k-points): 15 to 17 s each on 16 vCPUs (AMD EPYC), summing to 48 s.", "Together these used 43 vCPU-minutes."]}}